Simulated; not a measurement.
{"formula": "GaAl3N4", "space_group": "Cm", "property": "effective masses", "method": {"name": "r²SCAN without spin–orbit coupling or phonons, as the bare bands' conductivity masses, averaged over each edge's carriers at 300 K", "program": "The DFT code and BoltzTraP2 26.3.1", "known_error": "In our tests against HSE06 with spin–orbit coupling, r²SCAN's mean masses were 8% off for the electrons of 12 semiconductors and 13% off for the holes of nine, which were mostly too light."}, "notes": ["A carrier's mass is the harmonic mean over directions.", "The distance to the next band is the least at one k-point, among the states within 0.1 eV of the edge.", "The remaining notes are on the crystal's structure and ground state.", "The gap in r²SCAN is typically 20 to 30% too narrow, by our tests."], "structure": {"cell": {"a": 11.437, "b": 3.125, "c": 5.41, "beta": 118.23}, "sites": [["Ga", "2a", 0, 0, 0], ["Al", "2a", 0.2479, 0, 0.5825], ["Al", "2a", 0.4992, 0, 0.4999], ["Al", "2a", 0.7503, 0, 0.0836], ["N", "2a", 0.1937, 0, 0.1936], ["N", "2a", 0.4357, 0, 0.7633], ["N", "2a", 0.6886, 0, 0.6899], ["N", "2a", 0.9389, 0, 0.2791]], "relaxed_in": "r²SCAN", "starting_structure": "an ordered model of a disordered alloy, made by putting other elements into a structure from the Materials Project or the Crystallography Open Database and relaxing it with the learned potential PET-OMat"}, "values": {"electron_mass_mₑ": 0.29, "electron_masses_by_direction_mₑ": {"at 31° from the normal to the ab plane": 0.28, "along b": 0.29, "at 31° from a": 0.3}, "electron_density_of_states_mass_mₑ": 0.29, "effective_density_of_conduction_states_at_300_K_per_cm3": 3.8e+18, "conduction_bottom_at": "Γ", "distance_to_the_next_conduction_band_eV": 1.32, "hole_mass_mₑ": 1.3, "hole_masses_by_direction_mₑ": {"at 2° from the normal to the bc plane": 0.59, "along b": 2.8, "at 2° from c": 3.1}, "hole_density_of_states_mass_mₑ": 2.0, "effective_density_of_valence_states_at_300_K_per_cm3": 6.8e+19, "valence_top_at": "Γ", "distance_to_the_next_valence_band_eV": 0.0}, "ground_state": {"method": "r²SCAN", "program": "dft", "energy_above_hull_meV_per_atom": 5, "magnetic_order": "none"}, "run_times": {"this_property": ["r²SCAN single point with band energies, 4 runs (8 atoms, 120 k-points): from 7 s (bands at 1 k-point) to 20 s (bands at 278 k-points) on 4 vCPUs (AMD EPYC), summing to 52 s.", "r²SCAN single point with band energies, 2 runs (8 atoms, 120 k-points, bands at 320 k-points): 5 to 7 s each on 16 vCPUs (AMD EPYC).", "BoltzTraP2, band interpolation and Boltzmann transport (8 atoms, 4 bands, 689 irreducible k-points): 8 s on 4 vCPUs (AMD EPYC).", "Together these used 7.2 vCPU-minutes."]}}